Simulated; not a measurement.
{"formula": "Y6SnTe3S2", "space_group": "C2/m", "property": "band gap", "method": {"name": "HSE06, without phonons or spin–orbit coupling, but for the values that name the coupling", "program": "our DFT code", "known_error": "In our tests HSE06 closed several narrow gaps, of up to 0.3 eV, and an optical one of 0.75 eV. A zero can also be false where the real crystal has a lower symmetry."}, "notes": ["The calculation keeps the crystal's symmetry, so it could miss a gap that needs orbitals or charges to order, or atoms to pair."], "values": {"band_gap_eV": 0.0, "band_gap_with_spin_orbit_eV": 0.0}, "structure": {"cell": {"a": 7.215, "b": 12.472, "c": 7.442, "beta": 108.81}, "sites": [["Y", "4i", 0.2784, 0, 0.7866], ["Y", "8j", 0.2469, 0.1744, 0.2184], ["Sn", "2a", 0, 0, 0], ["Te", "2d", 0, 0.5, 0.5], ["Te", "4h", 0, 0.1614, 0.5], ["S", "4g", 0, 0.3322, 0]], "relaxed_in": "r²SCAN+rVV10", "starting_structure": "a calculated one from the Alexandria database"}, "ground_state": {"method": "r²SCAN+rVV10", "program": "our DFT code", "energy_above_hull_meV_per_atom": 47, "band_gap_eV": 0.0, "band_gap_with_spin_orbit_eV": 0.0, "magnetic_order": "none"}, "repeats": [{"of": "relaxation and ground state", "report": ["VASP relaxed Y₆SnTe₃S₂ again in r²SCAN+rVV10, from our DFT code's structure but with its own starting spins, with VASP's own PAW files and energies of the elements. Our DFT code's values are in brackets.", "It has space group C2/m, with a = 7.230 Å (7.215 Å), b = 12.491 Å (12.472 Å), c = 7.436 Å (7.442 Å), β = 108.91° (108.81°), and no atom shifted by more than 0.010 Å within the cell.", "Formation energy: −1.706 eV per atom (−1.712).", "Volume: 26.47 Å³ per atom (26.41).", "Gap in HSE06: 0.00 eV (0.00).", "Gap in r²SCAN+rVV10: 0.00 eV (0.00)."], "run_times": {"this_calculation": ["The learned potential PET-OMat, finite-difference Hessian to precondition DFT's relaxation, 2 runs (12 atoms): 10 to 12 s each on 4 vCPUs (AMD EPYC).", "Our DFT code, HSE06 single point with band energies (12 atoms, 8 k-points, bands at 3 k-points): 45 s on 16 vCPUs (AMD EPYC)."]}}, {"of": "HSE06 with spin–orbit coupling", "report": ["HSE06 with spin–orbit coupling couldn't be repeated in VASP, which repeats only a gap that is there both with the coupling and without it."]}], "notes_on_the_results": {"notes": ["When HSE06 is made self-consistent with spin–orbit coupling, there is still no gap."]}, "run_times": {"this_property": ["Our DFT code, HSE06 single point with band energies (12 atoms, 63 k-points, bands at 10 k-points): 43 s on 16 vCPUs (AMD EPYC).", "Our DFT code, r²SCAN+SOC single point with band energies (12 atoms, 100 k-points, with a search for the band edges over many further k-points): 38 s on 16 vCPUs (AMD EPYC).", "Our DFT code, HSE06+SOC single point with band energies (12 atoms, 63 k-points, bands at 4 k-points): 3.0 min on 32 vCPUs (AMD EPYC).", "Our DFT code, r²SCAN single point (12 atoms, 32 k-points): 11 s on 4 vCPUs (AMD EPYC).", "Our DFT code, r²SCAN single point (12 atoms, 288 k-points): 14 s on 16 vCPUs (AMD EPYC).", "Our DFT code, r²SCAN single point with band energies (12 atoms, 160 k-points, bands at 241 k-points): 18 s on 16 vCPUs (AMD EPYC).", "Together these used 2.1 vCPU-hours."]}}